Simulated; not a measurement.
{"formula": "Pt3Si2", "space_group": "Cmcm", "property": "Bader charges", "method": {"name": "r²SCAN, with Bader's analysis of the density", "program": "our DFT code", "known_error": "In our tests on over 100 crystals, our DFT code's and VASP's mean charges of an element differed by 0.01 e in the median, and by about 0.3 e at most, in perchlorates, where our DFT code's match a calculation with all the electrons."}, "notes": ["Sites are numbered by element in the order of the structure's list, and are given only where an element's atoms differ by 0.05 e or more.", "A Bader charge is not an oxidation state: in a salt it's usually smaller, and in an alloy it also counts how the atoms share the space.", "Our own script averages the atoms' charges, and gives any maximum of the density on a bond between two like atoms of a non-metal or metalloid to those atoms.", "Electrons between the atoms, as in an electride, count as an atom's unless the density has a maximum there.", "The values leave out spin–orbit coupling."], "structure": {"cell": {"a": 3.261, "b": 12.139, "c": 7.57}, "sites": [["Pt", "4c", 0, 0.4596, 0.25], ["Pt", "8f", 0, 0.3404, 0.5579], ["Si", "4a", 0, 0, 0], ["Si", "4c", 0, 0.2575, 0.25]], "relaxed_in": "r²SCAN", "starting_structure": "a calculated one from the Alexandria database"}, "values": {"mean_charges_e": {"Pt": -0.79, "Si": 1.18}, "charges_of_unlike_sites_e": {"Pt1": -0.83, "Pt2": -0.76, "Si1": 1.1, "Si2": 1.26}, "mean_basin_volumes_Å3": {"Pt": 18.4, "Si": 9.8}}, "ground_state": {"method": "r²SCAN", "program": "our DFT code", "energy_above_hull_meV_per_atom": 71, "magnetic_order": "none"}, "run_times": {"this_property": ["Our DFT code, r²SCAN single point with Bader charges (10 atoms, 600 k-points): 36 s on 4 vCPUs (AMD EPYC)."]}}